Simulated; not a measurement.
{"formula": "GdNi2As2", "space_group": "I4/mmm", "property": "Bader charges", "method": {"name": "r²SCAN, with Bader's analysis of the density", "program": "our DFT code", "known_error": "In our tests on over 100 crystals, our DFT code's and VASP's mean charges of an element differed by 0.01 e in the median, and by about 0.3 e at most, in perchlorates, where our DFT code's match a calculation with all the electrons."}, "notes": ["A Bader charge is not an oxidation state: in a salt it's usually smaller, and in an alloy it also counts how the atoms share the space.", "Our own script averages the atoms' charges, and gives any maximum of the density on a bond between two like atoms of a non-metal or metalloid to those atoms.", "Electrons between the atoms, as in an electride, count as an atom's unless the density has a maximum there.", "The remaining notes are on the crystal's structure and ground state.", "A real form can lie above another if it is made at high pressure or temperature. DFT can also misrank two forms, as r²SCAN puts rutile above anatase, and hcp Co above bcc.", "r²SCAN can choose the wrong magnetic order in a metal."], "caution": "The crystal's structure or ground state is in some doubt; see the notes after the results.", "values": {"mean_charges_e": {"Gd": 1.6, "Ni": -0.1, "As": -0.7}, "mean_basin_volumes_Å3": {"Gd": 17.1, "Ni": 12.6, "As": 19.0}}, "structure": {"cell": {"a": 4.035, "c": 9.872}, "sites": [["Gd", "2a", 0, 0, 0], ["Ni", "4d", 0, 0.5, 0.25], ["As", "4e", 0, 0, 0.3694]], "relaxed_in": "r²SCAN", "starting_structure": "a calculated one from the Materials Project"}, "ground_state": {"method": "r²SCAN", "program": "our DFT code", "energy_above_hull_meV_per_atom": 44, "magnetic_order": "antiferromagnetic"}, "notes_on_the_results": {"notes": ["The remaining notes are on the crystal's structure and ground state.", "Another structure of this formula, one built by analogy with a form of SmNi₂As₂, in space group P4/nmm, lies 24 meV per atom below the crystal."]}, "run_times": {"this_property": ["Our DFT code, r²SCAN single point with Bader charges (10 atoms, 576 k-points, spin-polarised): 64 s on 16 vCPUs (AMD EPYC)."]}}